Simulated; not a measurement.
{"formula": "BaScGa2", "space_group": "P4/mmm", "property": "orbital make-up of the electronic states", "method": {"name": "r²SCAN, with Löwdin's projections of the states", "program": "our DFT code", "known_error": "In our tests on 61 crystals, our DFT code and VASP agreed within 0.05 eV on a centre and 1 point on a share nine times in ten, but another choice of orbitals often changes a share by 10 to 60% of itself, and typically moves a centre by 0.1 eV, or by 0.3 for an early metal's d and 0.7 for a metal's p."}, "notes": ["Our DFT code projects the states on free atoms' orbitals, made orthogonal by Löwdin's method, and our own script averages over energy, so counts and shares are approximate.", "A shell's centre is the mean energy of the middle 80% of its filled states, over all its element's atoms, and its marks are the means around their 10% and 90% points. Its count includes its share of the bonds, so a formally empty shell has one too.", "Energies are from the Fermi level, and states are counted down to −17 eV. A shell may have gaps between its marks, so its centre is a mean and needn't be a level. Weight in a distant band can pull a mark far out, and the centre too.", "Densities of states are of both spins, and are converged to about 5%, except beside narrow peaks and in dips. Those at the Fermi level are averaged over about 0.1 eV, so beside a steep edge they take in its tail.", "The rest of the states lies in shells that aren't named, such as most elements' outer s, or in no orbital, as between the atoms. Most metals' empty p shells aren't projected on, so their neighbours' counts and shares take in part of that weight.", "The empty d shell of Ba is projected on for the shares, and not for the counts.", "The d shells of Ba and Sc are wide enough to take in part of the neighbours' states, so their weight in the filled states and at the Fermi level can be too high.", "These states are calculated without spin–orbit coupling, which would split Ba 5p."], "values": {"filled_shells": {"Ba 5p": {"electrons_per_atom": 5.9, "centre_eV": -14.12, "lower_mark_eV": -14.8, "upper_mark_eV": -13.5}, "Sc 3d": {"electrons_per_atom": 1.8, "centre_eV": -1.77, "lower_mark_eV": -5.7, "upper_mark_eV": -0.2}, "Ga 4s": {"electrons_per_atom": 1.4, "centre_eV": -5.98, "lower_mark_eV": -7.9, "upper_mark_eV": -2.8}, "Ga 4p": {"electrons_per_atom": 2.6, "centre_eV": -1.93, "lower_mark_eV": -6.1, "upper_mark_eV": -0.5}}, "states_at_the_fermi_level_per_eV_per_atom": 0.69, "mean_states_per_eV_per_atom_in_ranges_from_the_fermi_level": {"−1.5 to 0 eV": 0.66, "−0.3 to 0 eV": 0.58, "0 to 0.3 eV": 0.65, "0 to 1.5 eV": 0.88}, "shares_at_the_fermi_level_percent": {"Ga 4p": 34, "Sc 3d": 33, "Ba 5d": 23, "Ga 4s": 5, "the rest": 5}, "states_at_the_fermi_level_per_eV_per_atom_of_its_element": {"Ba 5d": 0.64, "Sc 3d": 0.9, "Ga 4s": 0.065, "Ga 4p": 0.46}}, "structure": {"cell": {"a": 3.651, "c": 7.519}, "sites": [["Ba", "1a", 0, 0, 0], ["Sc", "1b", 0, 0, 0.5], ["Ga", "2h", 0.5, 0.5, 0.3179]], "relaxed_in": "r²SCAN", "starting_structure": "a calculated one from the Alexandria database"}, "ground_state": {"method": "r²SCAN", "program": "our DFT code", "energy_above_hull_meV_per_atom": 87, "magnetic_order": "none"}, "notes_on_the_results": {"notes": ["Within 1.5 eV of the Fermi level the density of states, per eV and atom and averaged over about 0.1 eV, is highest (1.34) at +1.15 eV. Within 1.5 eV of the Fermi level it is lowest (0.47) at −0.40 eV."]}, "run_times": {"this_property": ["Our DFT code, r²SCAN single point with density of states, 2 runs (4 atoms, 500 k-points, 2,916-point k-mesh for the density of states): 30 to 42 s each on 4 vCPUs (Intel Xeon).", "Of these, the runs added for the analysis of the shells (methods run: r²SCAN) used 2.0 vCPU-minutes.", "Of these, the runs added for the analysis of the Fermi level (methods run: r²SCAN) used 2.8 vCPU-minutes.", "A calculation may also rest on runs that weren't added for it."]}}